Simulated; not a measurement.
{"material": "amorphous Sn₅₅Mg₂₉In₁₆ oxide", "family": "amorphous oxide semiconductors", "design": {"base": "Sn", "second": "Mg", "second_percent": 29, "third": "In", "third_percent": 16, "fourth": null, "fourth_percent": 0}, "nominal_atomic_percent": {"In": 6.08, "Mg": 11.03, "O": 61.98, "Sn": 20.91}, "method": "One cell of this glass, which learned potentials quenched from the melt and DFT then relaxed. One cell's values scatter about the glass's. Springs kept the hot anions from pairing. So fast a quench leaves more disorder than a real glass has, and the composition may really crystallise or unmix. VASP then calculated the cells in r²SCAN+rVV10 at one k-point, without spin. A cell counts as relaxed if no force is over 0.15 eV/Å. A learned potential proposes how the ions follow a strain or a field, and directions in which it slides are pinned. That can leave one cell's modulus a fifth too high. The moduli are Voigt's averages, an upper bound. Neighbours are counted within 1.32 times the cation's usual distance to its three nearest anions, and their means are over the cations. The mean bond length averages each kind of bond's median. The formation energy is from the elements' crystals and molecules, whose runs had their own cutoff and k-meshes, with no correction. The electrons' responses are plain r²SCAN's. ε∞ is from our DFT code, by perturbation theory on a 3×3×3 mesh, with the cells as VASP had relaxed them. The ions' part of κ is VASP's, with Born charges from a finite field at one k-point. The spectrum is VASP's, of independent electrons on a 3×3×3 mesh, with the empty bands raised by HSE06's shift. Tauc's line is fitted where α is 30,000 to 200,000 per cm, and no gap is given where it ends well below the cells' lowest transitions. The index is at 633 nm, from our DFT code's ε∞, with that spectrum's dispersion.", "check_against_measurements": {"summary": "Against measurements on dense films and bulk glasses of oxides and oxynitrides, this method's mean error, and its root-mean-square error in a change, were: density 1% low and 5% (45 cases); Young's modulus 18% low and 21% (29 cases); index 1% high and 3% (34 cases); dielectric constant κ 3% low and 37% (76 cases); Tauc gap 13% low and 23% (31 cases, and 1 with no value). Over amorphous materials of all sorts, they were 1% high and 2% for 50 bond lengths, and 1% high and 13% for 53 coordination numbers. No formation energy or thermal conductivity was compared. Those cases had ε∞ from VASP's finite field at one k-point, so the index and κ with our DFT code's ε∞ haven't been compared with measurements.", "properties": {"density": {"bar": "met", "least_change_taken_as_resolved": "12%"}, "Young's modulus": {"bar": "missed, with an error in a change of 21% (23% among films), against a bar of 11% and 64% for predicting no change", "least_change_taken_as_resolved": "26%"}, "refractive index": {"bar": "missed, with an error in a change of 4.1% among films, against a bar of 3.5% and 19% for predicting no change", "least_change_taken_as_resolved": "7%"}, "dielectric constant κ": {"bar": "missed, with an error in a change of 37% (45% among films), against a bar of 15% and 90% for predicting no change", "least_change_taken_as_resolved": "57%"}, "mean bond length": {"bar": "missed, with an error in a change of 2.7% among films, against a bar of 2% and 22% for predicting no change", "least_change_taken_as_resolved": "4%"}, "mean coordination number": {"bar": "missed, with an error in a change of 13% (15% among films), against a bar of 10% and 69% for predicting no change", "least_change_taken_as_resolved": "17%"}}}, "atoms_in_the_cell": {"In": 6, "Mg": 11, "O": 62, "Sn": 21}, "density_g_per_cm3": 5.802, "youngs_modulus_gpa": 107.081, "mean_coordination": 5.395, "mean_bond_length_angstrom": 2.065, "formation_energy_ev_per_atom": -2.017, "static_dielectric_constant": 13.571, "refractive_index": 2.024, "bulk_modulus_gpa": 109.534, "shear_modulus_gpa": 40.043, "electronic_dielectric_constant": 3.92, "hse06_gap_between_levels_at_gamma_ev": 2.692, "failures": [], "structure_from_the_learned_potential": {"cubic_cell_side_angstrom": 10.843, "positions_angstrom": {"In": [[10.191, 2.579, 6.373], [4.468, 10.323, 10.688], [3.702, 1.89, 2.296], [10.297, 6.28, 5.983], [6.734, 6.768, 3.255], [1.327, 1.222, 10.822]], "Mg": [[8.359, 1.342, 3.698], [3.959, 4.881, 1.35], [0.034, 8.649, 8.351], [3.926, 2.881, 10.026], [9.141, 4.615, 3.006], [10.787, 10.006, 5.941], [5.756, 7.513, 0.233], [7.842, 7.224, 8.376], [2.176, 7.474, 6.156], [5.894, 3.531, 4.0], [2.326, 4.513, 7.324]], "O": [[1.472, 5.506, 5.728], [2.613, 1.736, 9.179], [1.871, 0.867, 1.995], [6.671, 3.024, 5.864], [6.595, 5.272, 4.556], [0.152, 4.482, 2.138], [2.676, 3.298, 0.788], [9.337, 4.269, 5.471], [10.486, 6.379, 3.892], [3.4, 6.728, 7.557], [4.431, 7.874, 9.725], [9.355, 1.909, 8.202], [1.786, 4.865, 9.151], [2.813, 8.246, 4.438], [3.879, 3.458, 6.774], [6.726, 0.547, 7.171], [9.466, 7.772, 9.345], [3.844, 0.861, 6.466], [2.405, 10.276, 10.288], [9.984, 5.114, 10.506], [10.616, 7.736, 1.3], [10.771, 10.372, 0.168], [5.246, 3.514, 2.06], [2.848, 8.768, 1.548], [7.2, 6.602, 10.179], [1.906, 0.392, 4.916], [8.466, 6.548, 6.704], [2.336, 6.086, 0.636], [1.28, 2.843, 6.879], [7.216, 10.699, 4.402], [8.46, 6.377, 2.103], [6.114, 5.761, 7.629], [7.177, 0.72, 1.965], [5.764, 9.292, 0.959], [1.26, 2.924, 4.097], [4.518, 10.343, 8.632], [8.003, 10.072, 9.996], [9.972, 1.077, 4.997], [8.99, 9.864, 6.929], [5.242, 9.148, 5.855], [9.767, 1.06, 2.286], [5.119, 6.468, 1.758], [7.389, 4.071, 0.059], [0.341, 8.048, 6.519], [1.447, 7.865, 9.51], [7.779, 3.132, 2.943], [6.718, 8.617, 7.759], [4.478, 4.97, 10.16], [4.859, 1.465, 0.5], [8.083, 8.056, 4.472], [8.266, 1.727, 10.734], [5.647, 2.823, 8.943], [8.139, 4.316, 8.353], [3.036, 5.564, 3.171], [0.653, 10.52, 7.806], [2.914, 9.254, 6.869], [5.402, 8.305, 3.499], [10.784, 9.598, 3.885], [4.444, 10.829, 3.318], [4.096, 2.627, 4.181], [8.307, 9.169, 1.95], [0.08, 2.801, 10.507]], "Sn": [[6.762, 2.534, 1.188], [4.706, 8.447, 7.747], [3.625, 10.035, 5.013], [2.966, 6.456, 9.555], [9.091, 6.822, 0.17], [7.449, 4.862, 6.348], [1.26, 8.815, 0.391], [8.255, 0.243, 8.371], [7.268, 9.397, 5.922], [9.114, 3.319, 9.799], [6.302, 4.77, 9.328], [1.054, 4.506, 0.262], [9.657, 8.136, 3.128], [3.628, 7.474, 2.788], [8.869, 10.795, 0.824], [2.668, 2.336, 5.515], [0.498, 0.754, 3.449], [5.407, 2.107, 7.106], [1.254, 4.942, 3.751], [2.569, 0.018, 8.161], [6.241, 9.987, 2.77]]}}, "structure_relaxed_by_dft": {"cubic_cell_side_angstrom": 10.832, "positions_angstrom": {"In": [[10.162, 2.575, 6.379], [4.465, 10.321, 10.681], [3.683, 1.883, 2.3], [10.29, 6.272, 5.976], [6.722, 6.755, 3.239], [1.328, 1.226, 10.802]], "Mg": [[8.347, 1.345, 3.704], [3.947, 4.873, 1.355], [0.051, 8.642, 8.338], [3.931, 2.88, 10.02], [9.124, 4.604, 2.988], [10.785, 9.995, 5.928], [5.758, 7.508, 0.234], [7.851, 7.237, 8.374], [2.181, 7.453, 6.143], [5.883, 3.539, 4.006], [2.322, 4.509, 7.321]], "O": [[1.476, 5.493, 5.719], [2.623, 1.74, 9.16], [1.865, 0.847, 1.985], [6.67, 3.033, 5.862], [6.565, 5.283, 4.564], [0.145, 4.467, 2.133], [2.661, 3.285, 0.786], [9.329, 4.272, 5.455], [10.489, 6.381, 3.885], [3.392, 6.706, 7.551], [4.43, 7.856, 9.719], [9.324, 1.904, 8.2], [1.771, 4.862, 9.147], [2.802, 8.236, 4.424], [3.878, 3.454, 6.769], [6.72, 0.552, 7.154], [9.474, 7.772, 9.339], [3.844, 0.852, 6.457], [2.405, 10.265, 10.27], [9.967, 5.109, 10.495], [10.614, 7.73, 1.301], [10.752, 10.367, 0.163], [5.228, 3.518, 2.067], [2.847, 8.761, 1.54], [7.199, 6.601, 10.168], [1.9, 0.384, 4.914], [8.46, 6.563, 6.695], [2.325, 6.077, 0.649], [1.271, 2.841, 6.865], [7.209, 10.681, 4.403], [8.455, 6.37, 2.102], [6.104, 5.778, 7.625], [7.162, 0.723, 1.968], [5.757, 9.282, 0.962], [1.29, 2.912, 4.067], [4.522, 10.324, 8.625], [7.981, 10.064, 9.99], [9.965, 1.079, 4.988], [8.988, 9.851, 6.907], [5.237, 9.115, 5.847], [9.755, 1.062, 2.287], [5.109, 6.455, 1.745], [7.377, 4.072, 0.063], [0.35, 8.041, 6.506], [1.452, 7.856, 9.504], [7.759, 3.135, 2.948], [6.719, 8.624, 7.762], [4.463, 4.956, 10.155], [4.856, 1.472, 0.5], [8.076, 8.039, 4.462], [8.259, 1.737, 10.74], [5.649, 2.825, 8.935], [8.137, 4.319, 8.337], [3.035, 5.553, 3.173], [0.652, 10.515, 7.796], [2.908, 9.231, 6.866], [5.392, 8.291, 3.494], [10.784, 9.585, 3.871], [4.436, 10.813, 3.316], [4.11, 2.599, 4.189], [8.3, 9.161, 1.951], [0.076, 2.797, 10.477]], "Sn": [[6.742, 2.534, 1.193], [4.706, 8.426, 7.745], [3.621, 10.017, 5.011], [2.961, 6.448, 9.553], [9.087, 6.821, 0.173], [7.44, 4.875, 6.341], [1.255, 8.816, 0.391], [8.243, 0.223, 8.354], [7.265, 9.363, 5.909], [9.093, 3.315, 9.79], [6.293, 4.777, 9.321], [1.044, 4.499, 0.261], [9.651, 8.125, 3.123], [3.622, 7.463, 2.778], [8.856, 10.791, 0.824], [2.666, 2.328, 5.512], [0.499, 0.751, 3.444], [5.406, 2.105, 7.097], [1.249, 4.933, 3.743], [2.572, 0.017, 8.148], [6.234, 9.975, 2.771]]}}, "run_times": ["r²SCAN response to a field in our DFT code, 4 runs (100 atoms): 30 to 34 s each on one H100."]}